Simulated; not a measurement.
{"formula": "KTmCl4", "space_group": "C2/c", "property": "electric field gradients and quadrupole couplings", "method": {"name": "r²SCAN+rVV10", "program": "our DFT code", "known_error": "In our tests on 74 crystals, 83 quadrupole couplings of various elements lay typically 10% from the measured ones, and within 25% four times in five, though small ones can be far off."}, "notes": ["The gradients are for atoms at rest. Vzz is the tensor's principal value of largest size. A coupling is the size of eQVzz/h, for the isotope's tabulated quadrupole moment Q (Stone, IAEA, INDC(NDS)-0833, 2021). A site's number counts its element's sites in the structure's order.", "Any hyperfine field from the 4f moments of Tm is left out.", "The remaining notes are on the crystal's structure and ground state.", "Tm is calculated as trivalent, with its 4f electrons held in the core, so their moment and levels are left out. Its PAW file is pslibrary's, regenerated with an added f projector that was set by agreement with VASP.", "Tm's empty 4f level may really lie below the conduction band, and narrow the gap.", "The gap in r²SCAN+rVV10 is usually too narrow, unless a real 4f level lies inside it."], "values": {"sites": {"K": {"Vzz_1e21_V_per_m2": 0.85, "asymmetry": 0.68, "isotope": "39K", "quadrupole_coupling_size_MHz": 1.23, "highest_NQR_line_MHz": 0.662}, "Tm": {"Vzz_1e21_V_per_m2": null}, "Cl1": {"Vzz_1e21_V_per_m2": -4.86, "asymmetry": 0.23, "Vzz_axis": "at 88° to its shortest bond (to Tm)", "isotope": "35Cl", "quadrupole_coupling_size_MHz": 9.6, "highest_NQR_line_MHz": 4.84}, "Cl2": {"Vzz_1e21_V_per_m2": 2.61, "asymmetry": 0.6, "Vzz_axis": "towards a neighbouring Tm", "isotope": "35Cl", "quadrupole_coupling_size_MHz": 5.15, "highest_NQR_line_MHz": 2.73}}}, "structure": {"cell": {"a": 7.424, "b": 17.262, "c": 6.318, "beta": 110.94}, "sites": [["K", "4e", 0, 0.183, 0.25], ["Tm", "4e", 0, 0.4299, 0.25], ["Cl", "8f", 0.207, 0.4536, 0.6738], ["Cl", "8f", 0.2371, 0.3296, 0.2237]], "relaxed_in": "r²SCAN+rVV10", "starting_structure": "a calculated one from the Alexandria database"}, "ground_state": {"method": "r²SCAN+rVV10", "program": "our DFT code", "energy_above_hull_meV_per_atom": 47, "magnetic_order_without_4f_moments": "none"}, "notes_on_the_results": {"notes": ["In 10²¹ V/m², Vzz comes out as +6.67 (asymmetry 0.13) at Tm. That isn't given as a value, since the 4f electrons are frozen as a round shell, which leaves out their own gradient.", "By Löwdin's projections, Cl1's p orbital along the axis of Vzz holds 1.88 electrons, and the two across it 1.80 each on average; Cl2's p orbital along the axis of Vzz holds 1.81 electrons, and the two across it 1.88 each on average. These counts move charge from anions to cations, so they compare only between sites with like neighbours, and to about 0.03 electron. In our tests an imbalance of under 0.2 electron followed the gradient poorly."]}, "run_times": {"this_property": ["Our DFT code, r²SCAN+rVV10 single point with electric field gradients (12 atoms, 120 k-points): 13 s on 16 vCPUs (Intel Xeon).", "Our DFT code, r²SCAN+rVV10 single point (12 atoms, 120 k-points): 19 s on 16 vCPUs (Intel Xeon).", "Together these used 8.5 vCPU-minutes."]}}